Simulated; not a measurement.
{"formula": "RbY(TeO3)2", "space_group": "Pnma", "property": "relaxed structure and ground state", "method": {"name": "r²SCAN+D4", "program": "dft", "in_general": "The crystal is relaxed with density functional theory in a plane-wave PAW code, using r²SCAN+D4, with spin. That is r²SCAN, a meta-GGA functional, with the D4 correction for dispersion forces. DFT starts from a learned potential's guess (PET-MAD or PET-OMat) where that lies near the starting structure, and from the starting structure too where the guess goes far. A few collinear magnetic orders are tried wherever a moment survives, and the relaxation keeps the starting symmetry unless such an order lowers it. All this is at 0 K, for perfectly ordered crystals, without zero-point energy, spin–orbit coupling or a Hubbard U. D4 adds an attraction between pairs of atoms, whose strength goes by their elements, their numbers of neighbours and their estimated charges, and a term for triples. For many elements the pairs' strength can change abruptly with the number of neighbours, which put steps of up to 40 meV per atom in the energies of their measured crystals as we scaled the cells. Such steps turned up with Be, Na, Mg, K, Ca, Cr, Mn, Fe, Co, Ni, Rb, Sr, Tc, Ru, Pd, In, Sn, Cs, Ba, Eu, Re, Os, Tl and Pb, though seldom with some of them. Smaller ones, of up to about 7 meV per atom, also turned up with some of the other elements, most often Mo and W."}, "notes": ["The dispersion term of r²SCAN+D4 can change abruptly with an atom's number of neighbours. As we scaled measured crystals' cells, this put steps of up to 11 meV per atom in the energies of some with Rb. We didn't check this crystal or its elements' references for such a step. One could make its cell and energy wrong."], "values": {"volume_Å3_per_atom": 17.7, "density_g_per_cm3": 4.93, "formation_energy_eV_per_atom": -2.069, "band_gap_eV": 3.42, "least_direct_gap_eV": 3.42, "magnetic_order": "none"}, "structure": {"cell": {"a": 13.7, "b": 6.062, "c": 8.524}, "sites": [["Rb", "4c", 0.1378, 0.25, 0.0099], ["Y", "4c", 0.4106, 0.25, 0.7835], ["Te", "4c", 0.1937, 0.25, 0.5051], ["Te", "4c", 0.4203, 0.25, 0.2181], ["O", "4c", 0.3277, 0.25, 0.5517], ["O", "4c", 0.4801, 0.25, 0.0214], ["O", "8d", 0.0119, 0.5138, 0.8052], ["O", "8d", 0.1959, 0.0137, 0.3653]], "relaxed_in": "r²SCAN+D4", "starting_structure": "a measured one from the Crystallography Open Database", "before_relaxation": {"space_group": "Pnma", "cell": {"a": 13.728, "b": 6.041, "c": 8.632}, "sites": [["Rb", "4c", 0.1349, 0.25, 0.0065], ["Y", "4c", 0.4079, 0.25, 0.7876], ["Te", "4c", 0.1952, 0.25, 0.5048], ["Te", "4c", 0.4224, 0.25, 0.2177], ["O", "4c", 0.3275, 0.25, 0.5574], ["O", "4c", 0.4779, 0.25, 0.0215], ["O", "8d", 0.0092, 0.5141, 0.8013], ["O", "8d", 0.1981, 0.0138, 0.3682]]}}, "measured": ["Measured at 298 K: a = 13.728 Å, b = 6.041 Å and c = 8.632 Å (Kim et al., Inorganic Chemistry, 2014; COD 4341955). The relaxed volume is 1.1% smaller. In the measured cell, the relaxed fractional coordinates put every atom within 0.06 Å of its measured place."], "notes_on_the_results": {"notes": ["Relaxed RbY(TeO₃)₂: space group Pnma, 40 atoms in the primitive cell, 17.70 Å³ per atom, 4.93 g/cm³", "Neighbours: Rb has 10 O at 2.93 to 3.44 Å. Y has 6 O at 2.24 to 2.28 Å [YO₆ octahedron]. Te1 and Te2 have 3 O at 1.86 to 1.88 Å [TeO₃ trigonal pyramid]. O1 and O3 have 1 Te at 1.86 to 1.88 Å, 1 Y at 2.25 to 2.28 Å and 2 Rb at 2.93 to 3.09 Å. O2 has 1 Te at 1.87 Å and 1 Y at 2.24 Å. O4 has 1 Te at 1.86 Å, 1 Y at 2.27 Å and 2 Rb at 3.04 and 3.44 Å. The shortest Rb–Te distance is 3.78 Å and Rb–Y 3.88 Å.", "Formation energy: −2.069 eV per atom, from bcc Rb (space group Im-3m), hcp Y (space group P6_3/mmc, ferromagnetic in r²SCAN+D4, unlike the real metal; the moments lower it by about 40 meV per atom), trigonal Te (space group P3_121) and O₂ molecules.", "Magnetism: no moments survive from a start with parallel spins.", "Band gap (r²SCAN+D4): 3.42 eV, direct, at Γ."]}, "run_times": {"this_calculation": ["The learned potential PET-MAD, first guess at the structure, which DFT may not use (40 atoms): 11 s on 4 vCPUs (Intel Xeon).", "r²SCAN+D4 single point, 2 runs (40 atoms): 10 s (12 k-points, spin-polarised) and 21 s (60 k-points) on 16 vCPUs (AMD EPYC).", "r²SCAN+D4 relaxation (40 atoms, 12 k-points, 6 steps): 13 s on 16 vCPUs (AMD EPYC).", "r²SCAN+D4 single point with band energies, 2 runs (40 atoms, 18 k-points): 12 s (bands at 7 k-points) and 39 s (bands at 80 k-points) on 16 vCPUs (AMD EPYC).", "Together these used 26 vCPU-minutes."]}}